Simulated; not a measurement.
{"formula": "VO", "space_group": "Pmmn", "property": "the elastic constants, and the bulk, shear and Young's moduli, in a hybrid", "method": {"name": "small strains in a hybrid, starting from the crystal as relaxed in r²SCANh", "program": "dft", "run_in": "r²SCANh", "as_run": ["The DFT code strained the relaxed crystal in r²SCANh. Its stresses aren't corrected for its coarse k-mesh, since r²SCAN may not hold this insulator's state."], "by_quantity": ["elastic constant C₁₁, elastic constant C₁₂, elastic constant C₁₃, elastic constant C₃₃, elastic constant C₄₄, elastic constant C₆₆: r²SCANh; in the listed cell's axes, as a mean over any domains of the calculated Pmmn structure"], "in_general": "The crystal is strained slightly along each independent direction, in the hybrid that relaxed it and its own magnetic order. Each cell's atoms are relaxed on a coarse k-mesh, and r²SCAN's change of stress on a fine one corrects for that, except in a magnetic or correlated insulator, or where a strain nearly closes r²SCAN's gap. The moduli are Hill's means at 0 K. The DFT code relaxes the crystal and each strained cell's atoms, and gives the stresses. Our own scripts combine them and fit the constants.", "caveats": ["Real VO has many of both its V and its O sites empty. This is the ideal structure, with none empty."]}, "notes": ["The DFT code strained the relaxed crystal in r²SCANh. Its stresses aren't corrected for its coarse k-mesh, since r²SCAN may not hold this insulator's state."], "caution": "Some of these results are doubtful; see the notes after them.", "structure": {"origin_choice": 2, "cell": {"a": 3.139, "b": 4.268, "c": 2.933}, "sites": [["V", "2a", 0.25, 0.25, 0.2116], ["O", "2b", 0.25, 0.75, 0.2843]], "relaxed_in": "r²SCANh", "starting_structure": "a calculated one from the Materials Project"}, "values": {"bulk_modulus_in_GPa": 187, "shear_modulus_in_GPa": 107, "Young's_modulus_in_GPa": 269}, "notes_on_the_results": {"notes": ["Elastic constants in GPa (atoms relaxed under strains of about 1%, x along a and y in the plane of a and b): C₁₁ = 396, C₁₂ = 47.2, C₁₃ = 190, C₂₂ = 437, C₂₃ = 47.7, C₃₃ = 298, C₄₄ = 58.9, C₅₅ = 207, C₆₆ = 65.8.", "A polycrystal, by Hill's mean: bulk modulus 187 GPa, shear modulus 107 GPa, Young's modulus 269 GPa, Poisson's ratio 0.26. The crystal is so anisotropic that the mean is only a rough guide, since Reuss's and Voigt's bounds put the shear modulus between 90.8 and 123 GPa."]}, "run_times": {"this_calculation": ["r²SCANh relaxation in a fixed cell for the elastic constants, 7 runs (8 atoms, 90 k-points, spin-polarised): from 94 s (3 steps) to 4.8 min (5 steps) on 16 vCPUs (AMD EPYC), summing to 23 min."]}}